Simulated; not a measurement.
{"title": "The resistivity that dilute I adds to Rh", "method": "Plane-wave PAW DFT in our DFT code, at 570 eV with a Fermi–Dirac smearing of 0.1 eV. In a small cell of 64 sites, r²SCAN relaxed each defect from one or more shaken starts with no symmetry, and the lowest end was searched for lower electronic and magnetic states in each functional but LAK, which is run without spin, and only where r²SCAN finds no moment. A moment that gains under 0.01 eV is dropped. That form, and up to two within 0.2 eV of it, were then relaxed with their symmetry held in a large cell of 216 sites at the crystal's own lattice, which chose between them. The resistivity is that of a lone defect in the infinite metal, to all orders in the large cell's self-consistent potential (on 4×4×4 k-points), and is averaged over its equivalent sites and orientations. One at.% is one defect for each 100 of the crystal's atoms. PBEsol, RPBE and LAK take the same structure, scaled to their own volume of the crystal. It's the cold, dilute limit, with no phonons, clusters or Kondo effect, and with no spin–orbit coupling unless that is named.", "our tests": "In our r²SCAN tests on about ten symmetric defects in six good metals, a denser mesh or a smearing of 0.04 eV changed the resistivity by at most 2%, and a cell of half the size by at most 4% (or 5% for one very weak scatterer). On 28 impurities' places, about twice as many fresh starts of the same kinds found nothing lower by more than about 0.01 eV, but other kinds of start often did. The functionals' spread is no bound on the error. Where H, B, C, N, O, F, P, S, Cl or Ar stands for a host atom, it was also searched from farther off that site. That found a lower form or pair at about one site in five, as their records say. Other guests had that search only in a few roomy hosts. About 600 of the searched sites also had a wider search in VASP, which led to a still lower form or pair at about 4% of them, so some of the rest probably have one too.", "lab check": "This method passed its lab check on elemental metals. The main method differed from the measured residual resistivities of 67 solutes and vacancies, in 12 elemental metals, by 30% on average, where our limit for passing is 35%. The 6 vacancies were off by a factor of 1.6 on average (5 too high), and the 12 solutes in cobalt by a factor of 1.6 on average (11 too low). The worst was a magnetic solute, too low by a factor of 4.9 in r²SCAN, but within a quarter in three other functionals. The main method differed from 6 less certain values, among them Ru's only two, by a factor of 2.3 on average. We found no measurement for Rh, Ir or a compound.", "host": {"formula": "Rh", "structure": "fcc", "space group": "Fm-3m (225)", "a, b and c in r²SCAN, Å": [3.802, 3.802, 3.802]}, "defects": [{"defect": "I on the Rh site", "the added resistivity in the dilute limit, in µΩ·cm per at.%, as a mean over directions": {"r²SCAN": 4.35, "PBEsol": 4.47, "RPBE": 4.51, "LAK": 4.32}, "the methods' range, as % of their mean": 4, "that resistivity from the small cell, in r²SCAN": {"relaxed": 4.29, "with the host's atoms left on their sites": 4.08}, "the relaxed defect, in r²SCAN": {"nearest atoms' distances from it, Å (and those of their sites in the perfect crystal)": ["12 Rh at 2.75 (2.69)"], "largest move of a host atom, Å": 0.06, "swelling of the crystal at a fixed number of sites, Å³, from the stress": 8.1, "Bader charge, e": 0.26}, "search": {"starts": 1}}], "series": ["The resistivity of I in place of an atom in conductors for wiring", "The resistivity of foreign atoms on the Rh site of Rh"], "structures, in r²SCAN": {"crystal": {"primitive vectors, Å": [[0.0, 1.9011, 1.9011], [1.9011, 0.0, 1.9011], [1.9011, 1.9011, 0.0]], "atoms, Å": ["Rh 0 0 0"], "supercell, in primitive vectors": [[6, 0, 0], [0, 6, 0], [0, 0, 6]]}, "I on the Rh site": {"place in the crystal, Å": [0.0, 0.0, 0.0], "nearest atoms, from there": ["I 0 0 0", "Rh 1.944 1.944 0", "Rh -1.944 -1.944 0", "Rh 1.944 0 1.944", "Rh 0 -1.944 1.944", "Rh -1.944 0 -1.944", "Rh 0 1.944 -1.944", "Rh 0 1.944 1.944", "Rh -1.944 0 1.944", "Rh -1.944 1.944 0", "Rh 0 -1.944 -1.944", "Rh 1.944 0 -1.944", "Rh 1.944 -1.944 0", "Rh 0 0 3.806", "Rh 0 3.806 0", "Rh -3.806 0 0", "Rh 3.806 0 0", "Rh 0 -3.806 0", "Rh 0 0 -3.806"]}}, "run_times": ["r²SCAN relaxation of the perfect crystal in our DFT code (1 atoms): 4 s on 8 vCPUs (AMD EPYC).", "r²SCAN relaxations from several starts, without symmetry, in our DFT code (64 atoms): 2,405 s on 16 vCPUs (Intel Xeon).", "r²SCAN search for lower electronic states in our DFT code (64 atoms): 606 s on 16 vCPUs (Intel Xeon).", "PBEsol stresses of the perfect crystal, for its volume, in our DFT code (1 atoms): 6 s on 8 vCPUs (AMD EPYC).", "PBEsol search for lower electronic states in our DFT code (64 atoms): 214 s on 16 vCPUs (Intel Xeon 6975P-C).", "RPBE stresses of the perfect crystal, for its volume, in our DFT code (1 atoms): 6 s on 8 vCPUs (AMD EPYC).", "RPBE search for lower electronic states in our DFT code (64 atoms): 147 s on 16 vCPUs (AMD EPYC).", "r²SCAN relaxation in our DFT code (216 atoms): 437 s on 16 vCPUs (Intel Xeon).", "r²SCAN residual resistivity in our DFT code, 3 runs (64 to 216 atoms): 47 to 730 s each on 16 vCPUs (AMD EPYC, Intel Xeon 6975P-C).", "PBEsol residual resistivity in our DFT code (216 atoms): 300 s on 16 vCPUs (AMD EPYC).", "RPBE residual resistivity in our DFT code (216 atoms): 755 s on 16 vCPUs (AMD EPYC 9755).", "LAK stresses of the perfect crystal, for its volume, in our DFT code (1 atoms): 7 s on 8 vCPUs (AMD EPYC).", "LAK residual resistivity in our DFT code (216 atoms): 638 s on 16 vCPUs (Intel Xeon).", "r²SCAN single point on the perfect supercell in our DFT code, 2 runs (64 to 216 atoms): 8 to 53 s each on 16 vCPUs (AMD EPYC).", "PBEsol single point on the perfect supercell in our DFT code (216 atoms): 42 s on 16 vCPUs (AMD EPYC).", "RPBE single point on the perfect supercell in our DFT code (216 atoms): 40 s on 16 vCPUs (AMD EPYC).", "r²SCAN stresses of the perfect crystal, for its volume, in our DFT code (1 atoms): 9 s on 8 vCPUs (AMD EPYC)."]}